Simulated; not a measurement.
{"property": "formation energy and charge levels of a defect in a 2D semiconductor or insulator", "host": "monolayer GaSe (GaSe type)", "formula": "GaSe", "defect": "Sb on a site of Se", "symbol": "Sb_Se", "series": ["Atoms on a site of Se, in monolayer GaSe, with what is put in changing", "Monolayers with Sb on the site of an anion, with the host changing"], "method": "Plane-wave PAW DFT in our DFT code, on a free-standing monolayer that repeats only in its plane, with no symmetry and no vibrations. r²SCAN+rVV10 made 60 rough relaxations in a cell of 48 sites at one k-point, from different sites, remade bonds, random moves and net spins, and from the lowest neutral shapes among 120 relaxations in the learned potential PET-MAD and in another. r²SCAN+rVV10 relaxed the lowest few at each charge in the main cell of 144 sites at Γ, and HSE06, which has no dispersion here, relaxed the lowest few of those, and each charge's shape at the next. r²SCAN+rVV10 also tried HSE06's lowest. rev-vdW-DF2 relaxed only r²SCAN+rVV10's lowest, or failing that HSE06's. Each of these three functionals has its own lattice, which is held. Forces were brought under 0.025 eV/Å. The charges from −2 to +2 were tried. The screened hybrid is a single point on HSE06's structure. It is r²SCAN with a share of exact exchange that follows the sheet's calculated screening, from 13% at short range to 100% at long range. Spin–orbit coupling is only in the values that name it, which are single points with any moment along the normal. Each listed charge's lowest state in the main cell was tested by our DFT code's search for lower electronic states. A charged cell is corrected to a lone defect by our own form of the dielectric-slab correction (after Komsa and others, Phys. Rev. X 4, 031044), with r²SCAN+rVV10's static polarisabilities and the far atoms' potentials.", "lab_check_and_known_error": "This kind missed its lab check for levels, sites and ionisation energies, and passed it for the type of doping. The levels were measured by tunnelling in Mo and W dichalcogenides on substrates, while these sheets are free, and are themselves uncertain by 0.1 to 0.35 eV. With spin–orbit shifts added, HSE06's one-electron levels missed 21 measured depths by 0.30 eV on average (14% of the gap, against a mark of 10%), mostly by being shallower, and ordered 87% of clearly different pairs rightly. Its charge transition levels missed 12 by 0.29 eV (15%), the screened hybrid's by 0.27 (14%), and both ordered only 55% rightly. HSE06 had the measured type of doping in 24 of 26 cases, and the site, shape or spin in 10 of 14, some of them measured on thicker crystals, and two hosts' ionisation energies missed by 3% on average. Before doubtful measurements were set aside those were 25 of 29, 10 of 15 and, for three hosts, 6%. No formation energy was checked against a measurement. In r²SCAN+rVV10, and mostly in Mo and W dichalcogenides, a cell about twice as large moved formation energies and levels by 0.02 eV on average (under 1% of the mean energy or gap), though a shallow carrier's can move by 0.2. In that functional VASP repeated 49 formation energies to 0.02 eV on average (0.7% of their mean size), and 99 levels to under 0.01 eV (0.3% of the gap). In 59 cases from across this kind, a search with three times the starts found an HSE06 state that was over 0.1 eV lower (4% of a typical gap) at 10 of 195 charges, by up to 0.85 eV, though at none in a Mo or W dichalcogenide.", "definitions": "A defect counts as named while its guests stay near their sites and no other atom leaves its own by most of a bond. Other defects of the same atoms, such as swaps, weren't searched in full. Charge transition levels are thermodynamic, between the lowest shapes and spins found at each charge, and include the weakly screened energy of charging a sheet in vacuum. Of the band gaps, only the screened hybrid's and G₀W₀'s have that energy too, so a level just beyond another method's edge (a negative depth) can be inside a free sheet's gap. The screened hybrid's depths can be a few tenths of an eV too large, as its gap is mostly wider than G₀W₀'s and lacks spin–orbit coupling. A substrate or a dielectric would narrow the gap, and make donors and acceptors shallower. A carrier spreads over the cell if its mean weight on the outer half of the atoms is over 60% of that on all. A charge that is only such a carrier isn't counted, and a method that doesn't hold a charge has no value for its levels. A defect that is positive at mid-gap acts as a donor, and one that is negative as an acceptor, while a neutral one may still be a deep trap. There two charges are given where a level lies within 0.1 eV, and a neutral defect's spread carrier counts as given up. The screening length is 2π times the in-plane polarisability. One-electron levels are Kohn–Sham eigenvalues above that method's valence band, aligned by the far atoms with no charge correction. They're among the ten bands on either side of the last filled one, less those that spread over the cell. Without spin or spin–orbit coupling each holds two electrons. HSE06's solid reservoirs have r²SCAN+rVV10's cells, which are scaled to its own minimum unless they hold layers, chains or molecules. In a limit that is rich in one of the host's elements, the monolayer sets the other's, and no further compound is considered. A method in which the monolayer is unstable against its elements has no such limits. Heights count from the bent sheet, and nearest atoms are in Å from the defect's middle, with z along the normal. Moments are Hirshfeld's. A small v is a vacancy.", "notes": ["At the charge +2, r²SCAN+rVV10 didn't hold a further hole at the defect.", "At the charge -2, r²SCAN+rVV10 didn't hold a further electron at the defect."], "host_values": {"lattice_constants_Å": {"HSE06": [3.776], "r²SCAN+rVV10": [3.751], "rev-vdW-DF2": [3.793]}, "bonds_in_HSE06_Å": {"Ga–Ga": [2.46], "Ga–Se": [2.47]}, "band_gap_eV": {"HSE06": 2.85, "screened hybrid": 3.74, "r²SCAN+rVV10": 2.59, "rev-vdW-DF2": 1.86, "r²SCAN+rVV10 with spin–orbit coupling": 2.57, "G₀W₀ from r²SCAN, on HSE06's structure": 3.68}, "valence_band_from_the_vacuum_eV": {"HSE06": -6.31, "screened hybrid": -6.79, "r²SCAN+rVV10": -6.08, "rev-vdW-DF2": -6.02, "r²SCAN+rVV10 with spin–orbit coupling": -6.06}, "static_screening_length_in_r²SCAN+rVV10_Å": 37.5, "carriers_trapped_by_the_perfect_sheet": {"about": "In the same cells and methods, the sheet with no defect was searched for a pair of holes or of electrons that traps itself, from joined atoms and broken bonds, and in HSE06 for a single carrier, from a few distortions. A positive depth means that they are lower trapped than in the band, and a negative one that the state is metastable. No barrier to trapping was calculated, and none of this was checked against a measurement.", "states": [{"carriers": "two electrons", "structure_in_HSE06": "One Ga lies 0.44 Å inwards and 0.91 Å sideways from a site of Ga, with 2 Ga at 2.42 and 2.65 Å and 2 Se at 2.49 Å. From it, that site's other neighbours are 1 Se at 3.48 Å. One Ga lies 0.45 Å inwards and 0.92 Å sideways from a site of Ga, with 2 Ga at 2.42 and 2.65 Å and 2 Se at 2.48 and 2.50 Å. From it, that site's other neighbours are 1 Se at 3.50 Å. Those two sites are 4.51 Å apart.", "transition": "(0/-2)", "below_the_conduction_band_eV": {"HSE06": -0.55, "screened hybrid": -0.11, "r²SCAN+rVV10": -0.57}}, {"carriers": "a hole", "structure_in_HSE06": "No bond is made or broken. The largest moment is 0.08 μB, on Se.", "transition": "(+1/0)", "above_the_valence_band_eV": {"HSE06": -0.27, "screened hybrid": 0.17}}, {"carriers": "two holes", "structure_in_HSE06": "Of the host's atoms, these have drawn apart: Ga–Ga from 2.46 to 4.26 Å.", "transition": "(+2/0)", "above_the_valence_band_eV": {"HSE06": -0.57, "screened hybrid": -0.21, "r²SCAN+rVV10": -0.91}}]}, "formation_energy_eV_per_formula_unit": {"HSE06": -1.42, "r²SCAN+rVV10": -1.26, "rev-vdW-DF2": -1.06}}, "formation_energy_when_neutral_eV": {"from solid Sb (R-3m) and solid Se (P3_121)": {"HSE06": 2.38, "r²SCAN+rVV10": 2.38, "rev-vdW-DF2": 2.16}, "on the two limits": "They are lower bounds, since a guest's own compounds with the host's elements may form first, which can raise them by several eV.", "Ga-rich, with Sb from solid Sb (R-3m)": {"HSE06": 0.96, "r²SCAN+rVV10": 1.12, "rev-vdW-DF2": 1.1}, "Se-rich, with Sb from solid Sb (R-3m)": {"HSE06": 2.38, "r²SCAN+rVV10": 2.38, "rev-vdW-DF2": 2.16}}, "charge_with_the_Fermi_level_at_mid_gap": {"HSE06": "-1", "screened hybrid": "-1", "r²SCAN+rVV10": "-1", "rev-vdW-DF2": "-1"}, "charges_stable_within_the_gap": {"HSE06": [1, 0, -1], "screened hybrid": [1, 0, -1]}, "charge_transition_levels": [{"transition": "(+1/0)", "from_the_vacuum_eV": {"HSE06": -5.89, "screened hybrid": -6.1, "r²SCAN+rVV10": -6.07, "rev-vdW-DF2": -5.99, "r²SCAN+rVV10 with spin–orbit coupling": -6.08}, "above_the_valence_band_eV": {"HSE06": 0.42, "screened hybrid": 0.69, "r²SCAN+rVV10": 0.01, "rev-vdW-DF2": 0.02, "r²SCAN+rVV10 with spin–orbit coupling": -0.02}, "below_the_conduction_band_eV": {"HSE06": 2.43, "screened hybrid": 3.04, "r²SCAN+rVV10": 2.58, "rev-vdW-DF2": 1.84, "r²SCAN+rVV10 with spin–orbit coupling": 2.59}}, {"transition": "(0/-1)", "from_the_vacuum_eV": {"HSE06": -5.21, "screened hybrid": -5.23, "r²SCAN+rVV10": -5.19, "rev-vdW-DF2": -5.29, "r²SCAN+rVV10 with spin–orbit coupling": -5.18}, "above_the_valence_band_eV": {"HSE06": 1.1, "screened hybrid": 1.57, "r²SCAN+rVV10": 0.89, "rev-vdW-DF2": 0.73, "r²SCAN+rVV10 with spin–orbit coupling": 0.88}, "below_the_conduction_band_eV": {"HSE06": 1.74, "screened hybrid": 2.17, "r²SCAN+rVV10": 1.7, "rev-vdW-DF2": 1.13, "r²SCAN+rVV10 with spin–orbit coupling": 1.69}}], "agreement_of_the_methods": "HSE06, r²SCAN+rVV10 and rev-vdW-DF2 agree on the sign of the formation energy from the elements, and span 0.22 eV, or 9% of the largest. HSE06, screened hybrid, r²SCAN+rVV10 and rev-vdW-DF2 agree on its charge at mid-gap. From the vacuum, the 4 functionals' (+1/0) levels span 0.21 eV, or 7% of HSE06's gap. From the vacuum, the 4 functionals' (0/-1) levels span 0.10 eV, or 4% of HSE06's gap.", "states": [{"charge": 1, "method": "HSE06", "net_spin_μB": 0, "structure": "One Se lies 1.09 Å inwards from a site of Se, with 1 Sb at 2.62 Å and 3 Ga at 2.63 Å. One Sb lies 1.05 Å inwards from a site of Se, with 1 Se at 2.62 Å and 3 Ga at 2.64 Å. Those two sites are 4.76 Å apart, one above the other.", "Bader_charges_e": ["Se -0.78", "Sb -0.05"], "one_electron_levels_in_the_gap_eV": {"HSE06": ["2.38: empty, 53% on Ga, 31% on Se, 16% on Sb", "2.63: empty, 39% on Se, 38% on Ga, 23% on Sb"], "r²SCAN+rVV10 with spin–orbit coupling": ["1.91 (×2): empty", "2.14 (×2): empty", "2.51 (×4): empty"]}, "charge_correction_eV": 0.75, "nearest_atoms": ["Se 0.00 0.00 -1.24", "Sb 0.00 0.00 1.38", "Ga -2.27 1.31 -1.14", "Ga 2.27 1.31 -1.14", "Ga 0.00 -2.63 -1.14", "Ga 0.00 -2.63 1.30", "Ga -2.28 1.32 1.30", "Ga 2.28 1.32 1.30"], "next_states_found": [{"higher_by_eV": {"HSE06": 0.36}, "net_spin_μB": 0, "structure": "One Sb lies 0.30 Å inwards from a site of Se, with 3 Ga at 2.56 Å."}]}, {"charge": 0, "method": "HSE06", "net_spin_μB": 1, "structure": "One Sb lies on a site of Se, with 3 Ga at 2.59 Å.", "largest_moments_μB": ["Sb 0.53", "Ga 0.05"], "Bader_charges_e": ["Sb -0.27"], "one_electron_levels_in_the_gap_eV": {"HSE06": ["0.20: up, filled, 42% on Se, 36% on Ga, 22% on Sb", "0.04 (×2): down, filled, 56% on Se, 38% on Ga, 7% on Sb", "1.15: down, empty, 44% on Sb, 35% on Ga, 20% on Se"], "r²SCAN+rVV10 with spin–orbit coupling": ["0.01 (×2): filled", "0.06: filled", "0.20: filled", "0.73: empty"]}, "nearest_atoms": ["Sb 0.00 0.00 2.47", "Ga 0.00 -2.33 1.36", "Ga -2.02 1.17 1.36", "Ga 2.02 1.17 1.36", "Se 3.89 0.00 2.44", "Se -1.94 3.37 2.44", "Se 1.94 3.37 2.44", "Se -1.94 -3.37 2.44", "Se -3.89 0.00 2.44", "Se 1.95 -3.37 2.44"]}, {"charge": -1, "method": "HSE06", "net_spin_μB": 0, "structure": "One Sb lies 0.45 Å outwards from a site of Se, with 3 Ga at 2.60 Å.", "Bader_charges_e": ["Sb -0.30"], "one_electron_levels_in_the_gap_eV": {"HSE06": ["0.22 (×2): filled, 44% on Se, 38% on Ga, 18% on Sb", "0.45: filled, 38% on Ga, 34% on Se, 28% on Sb"], "r²SCAN+rVV10 with spin–orbit coupling": ["0.02 (×2): filled", "0.14 (×2): filled", "0.29 (×2): filled", "0.43 (×2): filled"]}, "charge_correction_eV": 0.73, "nearest_atoms": ["Sb 0.00 0.00 2.93", "Ga 0.00 -2.11 1.41", "Ga -1.83 1.06 1.41", "Ga 1.83 1.06 1.41", "Se 1.92 3.34 2.43", "Se -1.93 -3.34 2.43", "Se -1.93 3.34 2.43", "Se 1.93 -3.34 2.43", "Se 3.85 0.00 2.43", "Se -3.85 0.00 2.43"]}], "lowest_neutral_shapes_of_the_search": [{"method": "r²SCAN+rVV10, roughly, in the small cell", "above_the_lowest_eV": 0.0, "net_spin_μB": 1, "structure": "One Sb lies 0.06 Å outwards from a site of Se, with 3 Ga at 2.57 Å."}, {"method": "r²SCAN+rVV10, roughly, in the small cell", "above_the_lowest_eV": 0.21, "net_spin_μB": 1, "structure": "One Sb lies 0.48 Å outwards from a site of Se, with 3 Ga at 2.63 (×2) and 2.76 Å."}], "run_times": ["r²SCAN+rVV10 single point in our DFT code (48 atoms): 17 s on 4 vCPUs (AMD EPYC).", "r²SCAN+rVV10 rough relaxations of the search, up to eight in turn, in our DFT code, 16 runs (48 atoms): 33 to 4,374 s each on 4 vCPUs (AMD EPYC 9755).", "relaxations with a learned potential, and not DFT (48 atoms): 2 s on one shared H100.", "relaxations with the learned potential PET-MAD, and not DFT (48 atoms): 53 s on 16 vCPUs (Intel Xeon).", "r²SCAN+rVV10 single point in our DFT code, 5 runs (144 atoms): 64 to 231 s each on 16 vCPUs (AMD EPYC, AMD EPYC 9755, Intel Xeon 6975P-C).", "r²SCAN+rVV10 relaxation in our DFT code, 8 runs (144 atoms): 168 to 468 s each on 16 vCPUs (AMD EPYC 9755, Intel Xeon 6975P-C).", "HSE06 single point in our DFT code (144 atoms): 14 s on one H200.", "HSE06 relaxation in our DFT code, 9 runs (144 atoms): 14 to 53 s each on one H100.", "HSE06 search for a lower electronic state in our DFT code, 3 runs (144 atoms): 43 to 53 s each on one H100.", "r²SCAN+rVV10 search for a lower electronic state in our DFT code, 3 runs (144 atoms): 355 to 467 s each on 16 vCPUs (AMD EPYC 9755, Intel Xeon 6975P-C).", "screened hybrid single point in our DFT code (144 atoms): 48 s on one H200.", "screened hybrid single point with a search for a lower electronic state in our DFT code, 3 runs (144 atoms): 64 to 151 s each on one H100.", "rev-vdW-DF2 single point in our DFT code (144 atoms): 47 s on 16 vCPUs (AMD EPYC).", "rev-vdW-DF2 relaxation with a search for a lower electronic state in our DFT code, 3 runs (144 atoms): 150 to 416 s each on 16 vCPUs (AMD EPYC 9755, Intel Xeon 6975P-C).", "r²SCAN+rVV10 spin–orbit single point in our DFT code (144 atoms): 16 s on one H200.", "r²SCAN+rVV10 spin–orbit single point with a search for a lower electronic state in our DFT code, 3 runs (144 atoms): 16 to 46 s each on one H100."]}